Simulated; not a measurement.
{"formula": "Li2NpCl6", "space_group": "P4_2/mnm", "property": "refractive index and optical absorption", "method": {"name": "r²SCAN by independent particles, moved to HSE06's gap, without excitons, local fields, phonons or spin–orbit coupling", "program": "dft", "known_error": "We have no test on magnets, and in our tests on 54 other crystals with direct gaps over 1.2 eV, it missed the refractive index measured below the gap by 3% on average."}, "notes": ["In a magnet one shift for all transitions is crude, and those within an ion's own shell, which colour many such crystals, are missing. With Np, spin–orbit coupling could lower the edge by anything from almost nothing to about 1.2 eV, and no value from this spectrum is corrected for that. If p, d or f levels of Np form a band edge, spin–orbit coupling mixes them, which can brighten a weak or forbidden transition, though not one that parity forbids, and can shrink the spread between polarisations. r²SCAN misplaces the f levels of Np, so the transitions from or to them are unreliable.", "Spin–orbit coupling, which is left out, splits a partly filled f shell, and may change the gap and this spectrum markedly.", "The onsets share the error of HSE06's gap. We have no test on such magnets, and in our tests on four magnetic dioxides of actinides HSE06 missed the measured gap by 0.3 eV on average.", "The remaining notes are on the crystal's structure and ground state.", "A partly filled 5f shell has several states in r²SCAN, and a calculation can end in one that is up to 0.1 eV per atom above the lowest, with another gap and another ranking of the magnetic orders.", "The ground state's moments on neptunium are the spins alone, without the orbital moments that spin–orbit coupling brings. The real moments on neptunium, and their order, may be quite different, or they may vanish.", "r²SCAN puts the filled 5f levels of neptunium too high and the empty ones too low, so the real gap may be much wider than r²SCAN's, as it was by 1.5 to 2 eV in our tests of three dioxides.", "With spin–orbit coupling a gap in r²SCAN is usually too narrow, so it needn't be nearer the real one than the gap without.", "r²SCAN can choose the wrong magnetic order, or give one to a crystal that really has none."], "caution": "The crystal's structure or ground state is in some doubt; see the notes after the results.", "structure": {"cell": {"a": 6.163, "c": 11.505}, "sites": [["Li", "4e", 0, 0, 0.3336], ["Np", "2a", 0, 0, 0], ["Cl", "4f", 0.3015, 0.3015, 0], ["Cl", "8j", 0.2998, 0.2998, 0.3312]], "relaxed_in": "r²SCAN", "starting_structure": "a calculated one from the Alexandria database"}, "values": {"refractive_index_at_long_wavelengths": 1.77, "electronic_permittivity": 3.14, "refractive_index_at_589_nm": 1.8, "refractive_index_at_589_nm_by_polarisation": {"across c": 1.79, "along c": 1.83}, "birefringence_at_long_wavelengths": 0.029, "birefringence_at_589_nm": 0.031, "abbe_number": 32, "onset_of_direct_absorption_at_1_per_μm_eV": 4.32, "onset_above_band_gap_eV": 0.85, "onset_of_direct_absorption_at_10_per_μm_eV": 4.67, "direct_absorption_at_589_nm_per_μm": 0, "efficiency_of_an_ideal_solar_cell_0.5_μm_thick_by_direct_absorption_percent": 0.3}, "ground_state": {"method": "r²SCAN", "program": "dft", "energy_above_hull_meV_per_atom": 0, "magnetic_order": "antiferromagnetic", "kind_of_order_is_decided_in_this_method": false}, "notes_on_the_results": {"notes": ["Every transition is moved up by 1.73 eV, which makes the least direct gap 3.47 eV, as in HSE06. That is also its band gap.", "The transition across r²SCAN's least direct gap is forbidden or nearly so: its Kane energy 2|p|²/m is under 0.01 eV. The first transition at that point whose mean Kane energy is 1 eV or more lies 2.89 eV higher.", "Direct absorption that is under 1 per μm, but can still matter in a thick piece, begins at the least direct gap of 3.47 eV.", "Some polarisation reaches 1 per μm at 4.30 eV, and at 4.48 eV all of them do, a spread of 0.18 eV. By axis, it is first reached at 4.30 eV across c and 4.48 eV along c.", "Up to 10 eV, the mean ε₂, smoothed by 0.1 eV, has peaks of 0.85 at 4.7 eV, 3.8 at 6.8 eV and 2.9 at 8.8 eV.", "The remaining notes are on the crystal's structure and ground state.", "Its orders lie further apart than couplings of spins could put them, mostly by their fillings of the 5f orbitals, so the order is in doubt."]}, "run_times": {"this_property": ["HSE06 single point with band energies, 2 runs (36 atoms, 8 k-points, bands at 6 k-points, spin-polarised): 8.1 to 13 min each on 32 vCPUs (Intel Xeon).", "PBEsol+U single point, 2 runs (36 atoms, 4 k-points, spin-polarised): 33 to 93 s each on 4 vCPUs (Intel Xeon).", "PBEsol+U search for the lowest filling of the orbitals (36 atoms, 4 k-points, spin-polarised, light settings): 15 min on 4 vCPUs (Intel Xeon).", "r²SCAN single point with independent-particle optics, 2 runs (36 atoms, 54 k-points, spin-polarised): 1.7 min (1 k-point for the optics, 110 empty bands) and 30 min (208 empty bands, k·p interpolation between the k-points) on 16 vCPUs (Intel Xeon).", "Together these used 21 vCPU-hours."]}}